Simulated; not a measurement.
{"formula": "AlAs", "space_group": "F-43m", "property": "sound speeds, the Debye temperature, and rough estimates of the thermal conductivity", "method": {"name": "Christoffel's equation for sound, starting from the crystal as relaxed in PBEsol", "program": "dft", "run_in": "PBEsol", "by_quantity": ["Debye temperature, longitudinal speed of sound, transverse speed of sound: PBEsol, from the elastic constants"], "in_general": "The elastic constants, from strained cells in the ground state's own method, give the speeds and the Debye temperature. Cahill's model gives the conductivity of a glass, and Slack's formula a rough one for the crystal, with no scattering calculated and the anharmonicity guessed from Poisson's ratio. In our test on 51 measured crystals, with r²SCAN's elastic constants, Slack's was typically off by a factor of 2.6, either way. The ground state's own program gives the stresses. Our own scripts fit the elastic constants to them, and apply the published formulas."}, "values": {"longitudinal_sound_speed_of_a_polycrystal_in_km/s": 5.81, "shear_sound_speed_of_a_polycrystal_in_km/s": 3.27, "Debye_mean_of_the_sound_speeds_in_km/s": 3.61, "highest_sound_speed_in_any_direction_in_km/s": 6.17, "lowest_sound_speed_in_any_direction_in_km/s": 2.69, "acoustic_impedance_of_a_polycrystal_in_MRayl": 21.5, "Debye_temperature_from_the_elastic_constants_in_K": 379, "least_lattice_thermal_conductivity_at_300_K_by_Cahill's_model_in_W/(m_K)": 0.77, "lattice_thermal_conductivity_at_300_K_by_Slack's_formula_in_W/(m_K)": 20.8}, "structure": {"cell": {"a": 5.676}, "sites": [["Al", "4a", 0, 0, 0], ["As", "4c", 0.25, 0.25, 0.25]], "relaxed_in": "PBEsol", "starting_structure": "a measured one from the Crystallography Open Database"}, "notes_on_the_results": {"notes": ["Sound, from the elastic constants by the DFT code's PBEsol: in a polycrystal 5.81 km/s lengthwise and 3.27 in shear, from a bulk modulus of 72.1 GPa, a shear modulus of 39.7 GPa and a density of 3.70 g/cm³. Its acoustic impedance is 21.5 MRayl.", "The three waves' speeds in km/s are 5.40, 3.73 and 3.73 along a. Over all directions they range from 2.69 to 6.17.", "Debye temperature: 379 K, from a mean speed of 3.61 km/s, which is over the single crystal's directions and weights the slowest waves most.", "Cahill's model gives 0.77 W/(m K) at 300 K for the conductivity that its lattice would have as a glass, which is roughly the least that it could have.", "Slack's formula gives 21 W/(m K) at 300 K, for 2 atoms in the primitive cell and a Grüneisen parameter of 1.59, which is only guessed from Poisson's ratio, 0.27. No scattering of phonons was calculated."]}, "run_times": {"this_calculation": ["PBEsol relaxation in a fixed cell for the elastic constants, 2 runs (2 atoms, 7×7×7 k-mesh, 3 steps): 3 to 6 s each on 4 vCPUs (Intel Xeon)."]}}